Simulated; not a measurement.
{"formula": "GaPSeS3", "space_group": "P1", "property": "spin–orbit splittings at the band edges", "method": {"name": "r²SCAN with spin–orbit coupling", "program": "dft", "known_error": "In our tests on 11 semiconductors with no atom heavier than tellurium, r²SCAN's split-off energies were typically 5% under the measured ones (in Carrier and Wei, arXiv:cond-mat/0403409), while its gaps are usually too narrow, and its spin splittings have had only one test against measurement (Sakano et al., arXiv:1205.3005)."}, "notes": ["The bands, and so the gap, were made self-consistent with spin–orbit coupling, with no atom moved.", "Coordinates of k are in the reciprocal axes of the conventional cell.", "The remaining notes are on the crystal's structure and ground state.", "The gap in r²SCAN is typically 20 to 30% too narrow, by our tests."], "values": {"r²SCAN_gap_without_the_coupling_eV": 2.46, "r²SCAN_gap_with_the_coupling_eV": 2.45, "valence_top_at": "near k = (0.5, −0.49, 0)", "conduction_bottom_at": "zone-boundary point k = (0, 0, 0.5)", "valence_spin_splitting_meV": 2, "valence_spin_splitting_coefficient_α_eV_Å": 0.08, "conduction_spin_splitting_meV": 0, "conduction_spin_splitting_coefficient_α_eV_Å": 0.06}, "structure": {"cell": {"a": 5.611, "b": 5.718, "c": 5.937, "alpha": 117.49, "beta": 118.06, "gamma": 90.1}, "sites": [["Ga", "1a", 0, 0, 0], ["P", "1a", 0.2567, 0.7616, 0.5057], ["Se", "1a", 0.8854, 0.4092, 0.2509], ["S", "1a", 0.1543, 0.0935, 0.7446], ["S", "1a", 0.3552, 0.8577, 0.2605], ["S", "1a", 0.5937, 0.6569, 0.7444]], "relaxed_in": "r²SCAN", "starting_structure": "a calculated one from the Open Quantum Materials Database"}, "ground_state": {"method": "r²SCAN", "program": "dft", "energy_above_hull_meV_per_atom": 3, "magnetic_order": "none"}, "notes_on_the_results": {"notes": ["Without the coupling, neither edge is a threefold level that lies clear of the other bands, so no split-off energy is given.", "Spins at the valence edge: the band's two branches lie 2.0 meV apart. The edge lies 0.013 Å⁻¹ from the zone-boundary point k = (0.5, −0.5, 0), where time reversal makes them meet, and under 1 meV higher than the band there. Near that point they part by 2αk, with a linear coefficient α of 0.08 eV Å roughly along [1 3 3], under 0.05 roughly along [1 0 1], and next to nothing at right angles to both. The spins mix Rashba's pattern with a radial one. Their component along any one axis makes up at most 89% of their squared length, with each direction of k weighted by its splitting squared. Rashba's pattern makes up 20% of the spins' squared length, with the same weights.", "Spins at the conduction edge: the band's two branches lie within 1 meV of each other. Near the zone-boundary point k = (0, 0, 0.5) they part by 2αk, with a linear coefficient α of 0.06 eV Å roughly along [0 2 3] and next to nothing across it. The spins mix Rashba's pattern with a radial one. Their component along any one axis makes up at most 89% of their squared length, with each direction of k weighted by its splitting squared. Rashba's pattern makes up 27% of the spins' squared length, with the same weights."]}, "run_times": {"this_property": ["r²SCAN+SOC single point with band energies (6 atoms, 4×4×4 k-mesh, with a search for the band edges over many further k-points): 18 s on 16 vCPUs (AMD EPYC)."]}}